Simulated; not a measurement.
{"material": "amorphous Ti₀.₇Zr₀.₃O₂ on GaN", "family": "amorphous insulators on GaN and silicon carbide", "design": {"channel": "GaN", "host": "Ti", "guest": "Zr", "share": 0.3, "nitrogen": 0}, "what": "one periodic stack of amorphous Ti₀.₇Zr₀.₃O₂ and GaN(0001), with two interfaces", "formula": "Ga120Ti25Zr11H18N120O81", "method": "Quenched from the melt with the learned potential PET-MAD, and partly relaxed in r²SCAN with the channel's inner planes held. The barriers use this stack's line-up, HSE06 edges for the channel, and dielectric-dependent PBE0 edges for the vibrating glass. The channel is two mirrored halves, whose backs are capped with hydrogen and face each other across a gap.", "check_against_measurements": {"summary": "Barriers for holes were compared with 18 photoemission values from three groups, mostly of simple oxides on GaN. A change of insulator within one group's values was 0.63 eV off, against 1.03 eV for predicting no change, but among the metal oxides alone it was hardly better than predicting no change. Barriers for electrons failed the same check (1.6 eV off, no better than no change), and oxynitrides, the interface's own dipole and the other properties are unchecked.", "properties": {"barrier for holes": {"bar": "missed, with an error in a change of 0.63 eV, where 0.5 was allowed and predicting no change gives 1.03", "least_change_taken_as_resolved": "0.65 eV"}}, "failed": {"barrier for electrons": "an error in a change of 1.63 eV, against a bar of 0.50 and 1.60 for predicting no change"}}, "known_limit": "Against 12 measured cases on GaN and SiC, ten of this method's conduction edges were within about 0.8 eV, as often high as low. MgO's was about 3 eV too low, and that of an oxide of Al and Ti 1.5 eV too high. So a change in the barrier for electrons between insulators was no better than predicting none.", "caveats": ["By our own rule, a cell is partly crystallised if its cations' strongest Bragg peak is over half a perfect crystal's. Glassy ones have 0.15 to 0.4 of it, and some lie between.", "The hybrid's gaps of these glasses can miss those of real films by about 2 eV either way. Silica's is 9.9 eV against a measured 8.9 (Afanas'ev and Stesmans, 2000), and MgO's barriers on GaN are 2.3 eV for holes and 0.1 for electrons, against a measured 1.2 and 2.8 (Supardan and colleagues, 2019)."], "against_photoemission": "This very pair wasn't compared. In the check's TiO₂ on GaN, the insulator's conduction edge over the channel's valence edge is 0.53 eV above one group's measured value, and the barrier for holes is 0.34 eV above one group's measured value. This design may miss by another amount.", "quench_ps": 13.8, "partly_crystallised": false, "strongest_bragg_peak_of_the_cations": 0.316, "barriers_ev": {"electrons": 0.47, "holes": 0.984}, "r2scan_gap_at_one_k_point_ev": 2.388, "largest_force_left_ev_angstrom": 0.277, "structure_from_learned_potential": {"lattice_angstrom": [[9.567, 5.524, 0.0], [-9.567, 5.524, 0.0], [0.0, 0.0, 45.294]], "sites_fractional": [["Ga", 0.9986, 0.5063, 0.6206], ["Ga", 0.1625, 0.8361, 0.6209], ["Ga", 0.0022, 0.0191, 0.6231], ["Ga", 0.1711, 0.3424, 0.6189], ["Ga", 0.3327, 0.6716, 0.6213], ["Ga", 0.335, 0.1751, 0.6195], ["Ga", 0.5051, 0.5086, 0.6191], ["Ga", 0.6662, 0.8403, 0.6156], ["Ga", 0.495, 0.0013, 0.6202], ["Ga", 0.6681, 0.338, 0.6182], ["Ga", 0.8339, 0.6725, 0.6166], ["Ga", 0.8317, 0.1742, 0.6176], ["N", 0.1648, 0.6705, 0.606], ["N", 0.3294, 0.003, 0.6068], ["N", 0.1691, 0.1741, 0.6054], ["N", 0.3386, 0.5094, 0.6057], ["N", 0.4964, 0.8368, 0.6048], ["N", 0.5022, 0.3401, 0.6046], ["N", 0.6685, 0.6739, 0.6039], ["N", 0.8356, 0.0088, 0.6049], ["N", 0.6603, 0.1677, 0.6046], ["N", 0.8339, 0.5047, 0.6044], ["N", 0.0014, 0.8471, 0.6069], ["N", 0.001, 0.3412, 0.6057], ["Ga", 0.1664, 0.667, 0.5628], ["Ga", 0.3328, 0.0003, 0.5629], ["Ga", 0.1666, 0.167, 0.5625], ["Ga", 0.3345, 0.5018, 0.5625], ["Ga", 0.4984, 0.8334, 0.562], ["Ga", 0.5002, 0.3341, 0.562], ["Ga", 0.6664, 0.6667, 0.5612], ["Ga", 0.8351, 0.0015, 0.562], ["Ga", 0.6651, 0.1662, 0.5618], ["Ga", 0.8337, 0.5001, 0.5617], ["Ga", 0.0013, 0.8367, 0.563], ["Ga", 0.0005, 0.3349, 0.5623], ["N", 0.0, 0.5, 0.548], ["N", 0.1667, 0.8333, 0.548], ["N", 0.0, 0.0, 0.548], ["N", 0.1667, 0.3333, 0.548], ["N", 0.3333, 0.6667, 0.548], ["N", 0.3333, 0.1667, 0.548], ["N", 0.5, 0.5, 0.548], ["N", 0.6667, 0.8333, 0.548], ["N", 0.5, 0.0, 0.548], ["N", 0.6667, 0.3333, 0.548], ["N", 0.8333, 0.6667, 0.548], ["N", 0.8333, 0.1667, 0.548], ["Ga", 0.0, 0.5, 0.5048], ["Ga", 0.1667, 0.8333, 0.5048], ["Ga", 0.0, 0.0, 0.5048], ["Ga", 0.1667, 0.3333, 0.5048], ["Ga", 0.3333, 0.6667, 0.5048], ["Ga", 0.3333, 0.1667, 0.5048], ["Ga", 0.5, 0.5, 0.5048], ["Ga", 0.6667, 0.8333, 0.5048], ["Ga", 0.5, 0.0, 0.5048], ["Ga", 0.6667, 0.3333, 0.5048], ["Ga", 0.8333, 0.6667, 0.5048], ["Ga", 0.8333, 0.1667, 0.5048], ["N", 0.1667, 0.6667, 0.4906], ["N", 0.3333, 1.0, 0.4906], ["N", 0.1667, 0.1667, 0.4906], ["N", 0.3333, 0.5, 0.4906], ["N", 0.5, 0.8333, 0.4906], ["N", 0.5, 0.3333, 0.4906], ["N", 0.6667, 0.6667, 0.4906], ["N", 0.8333, 1.0, 0.4906], ["N", 0.6667, 0.1667, 0.4906], ["N", 0.8333, 0.5, 0.4906], ["N", 0.0, 0.8333, 0.4906], ["N", 1.0, 0.3333, 0.4906], ["Ga", 0.1667, 0.6667, 0.4474], ["Ga", 0.3333, 1.0, 0.4474], ["Ga", 0.1667, 0.1667, 0.4474], ["Ga", 0.3333, 0.5, 0.4474], ["Ga", 0.5, 0.8333, 0.4474], ["Ga", 0.5, 0.3333, 0.4474], ["Ga", 0.6667, 0.6667, 0.4474], ["Ga", 0.8333, 1.0, 0.4474], ["Ga", 0.6667, 0.1667, 0.4474], ["Ga", 0.8333, 0.5, 0.4474], ["Ga", 0.0, 0.8333, 0.4474], ["Ga", 1.0, 0.3333, 0.4474], ["N", 0.0, 0.5, 0.4333], ["N", 0.1667, 0.8333, 0.4333], ["N", 0.0, 0.0, 0.4333], ["N", 0.1667, 0.3333, 0.4333], ["N", 0.3333, 0.6667, 0.4333], ["N", 0.3333, 0.1667, 0.4333], ["N", 0.5, 0.5, 0.4333], ["N", 0.6667, 0.8333, 0.4333], ["N", 0.5, 0.0, 0.4333], ["N", 0.6667, 0.3333, 0.4333], ["N", 0.8333, 0.6667, 0.4333], ["N", 0.8333, 0.1667, 0.4333], ["Ga", 0.0, 0.5, 0.3901], ["Ga", 0.1667, 0.8333, 0.3901], ["Ga", 0.0, 0.0, 0.3901], ["Ga", 0.1667, 0.3333, 0.3901], ["Ga", 0.3333, 0.6667, 0.3901], ["Ga", 0.3333, 0.1667, 0.3901], ["Ga", 0.5, 0.5, 0.3901], ["Ga", 0.6667, 0.8333, 0.3901], ["Ga", 0.5, 0.0, 0.3901], ["Ga", 0.6667, 0.3333, 0.3901], ["Ga", 0.8333, 0.6667, 0.3901], ["Ga", 0.8333, 0.1667, 0.3901], ["N", 0.1667, 0.6667, 0.376], ["N", 0.3333, 1.0, 0.376], ["N", 0.1667, 0.1667, 0.376], ["N", 0.3333, 0.5, 0.376], ["N", 0.5, 0.8333, 0.376], ["N", 0.5, 0.3333, 0.376], ["N", 0.6667, 0.6667, 0.376], ["N", 0.8333, 1.0, 0.376], ["N", 0.6667, 0.1667, 0.376], ["N", 0.8333, 0.5, 0.376], ["N", 0.0, 0.8333, 0.376], ["N", 1.0, 0.3333, 0.376], ["H", 0.3333, 1.0, 0.3534], ["H", 0.1667, 0.1667, 0.3534], ["H", 0.3333, 0.5, 0.3534], ["H", 0.5, 0.8333, 0.3534], ["H", 0.6667, 0.6667, 0.3534], ["H", 0.6667, 0.1667, 0.3534], ["H", 0.8333, 0.5, 0.3534], ["H", 0.0, 0.8333, 0.3534], ["H", 1.0, 0.3333, 0.3534], ["Ga", 0.0038, 0.4998, 0.9986], ["Ga", 0.1642, 0.8318, 0.0007], ["Ga", 0.0024, 0.999, 0.0007], ["Ga", 0.1681, 0.332, 0.9996], ["Ga", 0.3343, 0.6697, 0.9993], ["Ga", 0.3375, 0.1646, 0.0024], ["Ga", 0.4976, 0.4949, 0.9986], ["Ga", 0.6666, 0.8317, 0.0015], ["Ga", 0.5026, 0.0011, 0.0011], ["Ga", 0.6677, 0.3319, 0.0009], ["Ga", 0.8335, 0.6652, 0.0009], ["Ga", 0.836, 0.1687, 0.0003], ["N", 0.1669, 0.6661, 0.014], ["N", 0.3333, 0.9957, 0.0147], ["N", 0.1692, 0.1666, 0.0145], ["N", 0.3337, 0.5019, 0.013], ["N", 0.4997, 0.8333, 0.015], ["N", 0.5032, 0.334, 0.015], ["N", 0.6636, 0.662, 0.0136], ["N", 0.8348, 0.0006, 0.0137], ["N", 0.6689, 0.1656, 0.0151], ["N", 0.8368, 0.4989, 0.0135], ["N", 0.9994, 0.8316, 0.0156], ["N", 0.0034, 0.334, 0.014], ["Ga", 0.1667, 0.6664, 0.057], ["Ga", 0.3332, 0.999, 0.0576], ["Ga", 0.1668, 0.1669, 0.0574], ["Ga", 0.3336, 0.5006, 0.0566], ["Ga", 0.4994, 0.8331, 0.0575], ["Ga", 0.5009, 0.3341, 0.0576], ["Ga", 0.6659, 0.6654, 0.057], ["Ga", 0.8337, 0.0004, 0.0571], ["Ga", 0.6671, 0.1665, 0.0576], ["Ga", 0.8345, 0.4999, 0.0569], ["Ga", 0.0001, 0.8332, 0.0578], ["Ga", 0.0008, 0.3339, 0.057], ["N", 0.0, 0.5, 0.0715], ["N", 0.1667, 0.8333, 0.0715], ["N", 0.0, 0.0, 0.0715], ["N", 0.1667, 0.3333, 0.0715], ["N", 0.3333, 0.6667, 0.0715], ["N", 0.3333, 0.1667, 0.0715], ["N", 0.5, 0.5, 0.0715], ["N", 0.6667, 0.8333, 0.0715], ["N", 0.5, 0.0, 0.0715], ["N", 0.6667, 0.3333, 0.0715], ["N", 0.8333, 0.6667, 0.0715], ["N", 0.8333, 0.1667, 0.0715], ["Ga", 0.0, 0.5, 0.1147], ["Ga", 0.1667, 0.8333, 0.1147], ["Ga", 0.0, 0.0, 0.1147], ["Ga", 0.1667, 0.3333, 0.1147], ["Ga", 0.3333, 0.6667, 0.1147], ["Ga", 0.3333, 0.1667, 0.1147], ["Ga", 0.5, 0.5, 0.1147], ["Ga", 0.6667, 0.8333, 0.1147], ["Ga", 0.5, 0.0, 0.1147], ["Ga", 0.6667, 0.3333, 0.1147], ["Ga", 0.8333, 0.6667, 0.1147], ["Ga", 0.8333, 0.1667, 0.1147], ["N", 0.1667, 0.6667, 0.1288], ["N", 0.3333, 1.0, 0.1288], ["N", 0.1667, 0.1667, 0.1288], ["N", 0.3333, 0.5, 0.1288], ["N", 0.5, 0.8333, 0.1288], ["N", 0.5, 0.3333, 0.1288], ["N", 0.6667, 0.6667, 0.1288], ["N", 0.8333, 1.0, 0.1288], ["N", 0.6667, 0.1667, 0.1288], ["N", 0.8333, 0.5, 0.1288], ["N", 0.0, 0.8333, 0.1288], ["N", 1.0, 0.3333, 0.1288], ["Ga", 0.1667, 0.6667, 0.172], ["Ga", 0.3333, 1.0, 0.172], ["Ga", 0.1667, 0.1667, 0.172], ["Ga", 0.3333, 0.5, 0.172], ["Ga", 0.5, 0.8333, 0.172], ["Ga", 0.5, 0.3333, 0.172], ["Ga", 0.6667, 0.6667, 0.172], ["Ga", 0.8333, 1.0, 0.172], ["Ga", 0.6667, 0.1667, 0.172], ["Ga", 0.8333, 0.5, 0.172], ["Ga", 0.0, 0.8333, 0.172], ["Ga", 1.0, 0.3333, 0.172], ["N", 0.0, 0.5, 0.1862], ["N", 0.1667, 0.8333, 0.1862], ["N", 0.0, 0.0, 0.1862], ["N", 0.1667, 0.3333, 0.1862], ["N", 0.3333, 0.6667, 0.1862], ["N", 0.3333, 0.1667, 0.1862], ["N", 0.5, 0.5, 0.1862], ["N", 0.6667, 0.8333, 0.1862], ["N", 0.5, 0.0, 0.1862], ["N", 0.6667, 0.3333, 0.1862], ["N", 0.8333, 0.6667, 0.1862], ["N", 0.8333, 0.1667, 0.1862], ["Ga", 0.0, 0.5, 0.2294], ["Ga", 0.1667, 0.8333, 0.2294], ["Ga", 0.0, 0.0, 0.2294], ["Ga", 0.1667, 0.3333, 0.2294], ["Ga", 0.3333, 0.6667, 0.2294], ["Ga", 0.3333, 0.1667, 0.2294], ["Ga", 0.5, 0.5, 0.2294], ["Ga", 0.6667, 0.8333, 0.2294], ["Ga", 0.5, 0.0, 0.2294], ["Ga", 0.6667, 0.3333, 0.2294], ["Ga", 0.8333, 0.6667, 0.2294], ["Ga", 0.8333, 0.1667, 0.2294], ["N", 0.1667, 0.6667, 0.2435], ["N", 0.3333, 1.0, 0.2435], ["N", 0.1667, 0.1667, 0.2435], ["N", 0.3333, 0.5, 0.2435], ["N", 0.5, 0.8333, 0.2435], ["N", 0.5, 0.3333, 0.2435], ["N", 0.6667, 0.6667, 0.2435], ["N", 0.8333, 1.0, 0.2435], ["N", 0.6667, 0.1667, 0.2435], ["N", 0.8333, 0.5, 0.2435], ["N", 0.0, 0.8333, 0.2435], ["N", 1.0, 0.3333, 0.2435], ["H", 0.3333, 1.0, 0.266], ["H", 0.1667, 0.1667, 0.266], ["H", 0.3333, 0.5, 0.266], ["H", 0.5, 0.8333, 0.266], ["H", 0.6667, 0.6667, 0.266], ["H", 0.6667, 0.1667, 0.266], ["H", 0.8333, 0.5, 0.266], ["H", 0.0, 0.8333, 0.266], ["H", 1.0, 0.3333, 0.266], ["O", 0.5975, 0.5264, 0.8746], ["Ti", 0.6846, 0.1959, 0.9365], ["O", 0.4553, 0.4438, 0.9592], ["O", 0.4826, 0.9737, 0.6615], ["Ti", 0.3127, 0.2994, 0.9413], ["O", 0.8358, 0.3193, 0.9132], ["O", 0.8473, 0.2031, 0.9597], ["Ti", 0.9711, 0.8172, 0.8029], ["O", 0.5497, 0.4616, 0.8105], ["O", 0.0073, 0.0839, 0.6618], ["O", 0.7385, 0.7437, 0.8021], ["O", 0.1217, 0.2471, 0.7806], ["Ti", 0.4684, 0.5648, 0.8854], ["O", 0.0417, 0.5065, 0.9578], ["Zr", 0.1732, 0.6885, 0.9304], ["O", 0.8366, 0.948, 0.7604], ["O", 0.6874, 0.3234, 0.7675], ["Ti", 0.2423, 0.9406, 0.765], ["O", 0.6684, 0.9758, 0.802], ["O", 0.323, 0.6879, 0.6613], ["O", 0.2317, 0.1608, 0.8256], ["O", 0.3481, 0.8722, 0.9158], ["Ti", 0.6824, 0.1614, 0.7955], ["Zr", 0.2411, 0.1926, 0.8735], ["O", 0.1054, 0.5429, 0.8377], ["O", 0.676, 0.1852, 0.7055], ["O", 0.5253, 0.1596, 0.9127], ["Ti", 0.9463, 0.9416, 0.7323], ["O", 0.5546, 0.6236, 0.71], ["O", 0.5225, 0.3171, 0.714], ["O", 0.5883, 0.2011, 0.8237], ["Ti", 0.984, 0.3367, 0.9321], ["O", 0.2208, 0.7607, 0.7691], ["O", 0.0502, 0.7573, 0.9076], ["O", 0.4933, 0.7286, 0.905], ["O", 0.9107, 0.6337, 0.7893], ["Zr", 0.3238, 0.8103, 0.6914], ["O", 0.9937, 0.1953, 0.9106], ["O", 0.9814, 0.485, 0.7627], ["O", 0.9683, 0.304, 0.6996], ["O", 0.3631, 0.2104, 0.6595], ["Ti", 0.0312, 0.8638, 0.8759], ["O", 0.2128, 0.9751, 0.8659], ["O", 0.3391, 0.7089, 0.9585], ["O", 0.8603, 0.2726, 0.8055], ["O", 0.6708, 0.85, 0.6565], ["O", 0.7639, 0.9232, 0.7091], ["Ti", 0.1372, 0.6238, 0.744], ["Ti", 0.8834, 0.0272, 0.8946], ["O", 0.1828, 0.364, 0.6587], ["Ti", 0.0889, 0.2408, 0.6864], ["O", 0.4297, 0.2273, 0.86], ["O", 0.0475, 0.8982, 0.76], ["Ti", 0.5901, 0.5895, 0.7816], ["Ti", 0.8295, 0.3335, 0.6866], ["O", 0.5935, 0.77, 0.848], ["O", 0.943, 0.9849, 0.8148], ["O", 0.2862, 0.6301, 0.7243], ["Zr", 0.643, 0.9025, 0.7505], ["Zr", 0.3636, 0.0485, 0.8305], ["O", 0.552, 0.5226, 0.6594], ["Ti", 0.5177, 0.3495, 0.6754], ["Ti", 0.397, 0.5487, 0.7302], ["O", 0.8862, 0.8649, 0.9072], ["Ti", 0.5182, 0.85, 0.9393], ["O", 0.3451, 0.5497, 0.8577], ["Ti", 0.0825, 0.1716, 0.8168], ["Ti", 0.1614, 0.4658, 0.8648], ["O", 0.3519, 0.1617, 0.962], ["Ti", 0.8065, 0.4933, 0.7521], ["Zr", 0.6637, 0.01, 0.6823], ["O", 0.6332, 0.8277, 0.9617], ["O", 0.52, 0.7041, 0.764], ["O", 0.0804, 0.1204, 0.7227], ["O", 0.3951, 0.4432, 0.7621], ["O", 0.1124, 0.7127, 0.713], ["O", 0.8437, 0.491, 0.7118], ["O", 0.8393, 0.6804, 0.6577], ["O", 0.5152, 0.0135, 0.9594], ["O", 0.8097, 0.4596, 0.8414], ["Ti", 0.2371, 0.2605, 0.7496], ["O", 0.5157, 0.8798, 0.7126], ["O", 0.6637, 0.9983, 0.9132], ["Zr", 0.9435, 0.4833, 0.8114], ["O", 0.8425, 0.6781, 0.9605], ["O", 0.1682, 0.311, 0.9584], ["O", 0.6691, 0.3419, 0.6595], ["O", 0.1146, 0.2894, 0.8514], ["O", 0.7765, 0.0108, 0.8611], ["O", 0.2625, 0.3709, 0.7146], ["Zr", 0.6096, 0.3946, 0.8437], ["Zr", 0.7149, 0.7326, 0.6841], ["O", 0.0281, 0.0395, 0.871], ["O", 0.7981, 0.1823, 0.6573], ["O", 0.1448, 0.822, 0.9595], ["O", 0.8994, 0.7822, 0.707], ["O", 0.0048, 0.9756, 0.961], ["O", 0.698, 0.5746, 0.7541], ["O", 0.4119, 0.0431, 0.785], ["O", 0.1649, 0.9044, 0.8069], ["O", 0.948, 0.7699, 0.8433], ["O", 0.4383, 0.9402, 0.8505], ["Ti", 0.3687, 0.0475, 0.9299], ["O", 0.3424, 0.9728, 0.7268], ["Zr", 0.5602, 0.8979, 0.8737], ["Zr", 0.5098, 0.1599, 0.7387], ["Ti", 0.9699, 0.8227, 0.941], ["O", 0.1409, 0.8068, 0.6623], ["O", 0.6323, 0.0779, 0.7566], ["O", 0.9623, 0.5134, 0.6615], ["O", 0.1275, 0.5054, 0.9038], ["Ti", 0.7398, 0.8887, 0.8235], ["O", 0.6717, 0.3108, 0.961], ["Ti", 0.977, 0.6734, 0.682], ["O", 0.3341, 0.3824, 0.9016], ["O", 0.2556, 0.1213, 0.9143], ["O", 0.315, 0.1562, 0.7548]]}, "structure_after_r2scan": {"lattice_angstrom": [[9.567, 5.524, 0.0], [-9.567, 5.524, 0.0], [0.0, 0.0, 45.294]], "sites_fractional": [["Ga", 0.0002, 0.5026, 0.62], ["Ga", 0.164, 0.8324, 0.6207], ["Ga", 0.0039, 0.0145, 0.623], ["Ga", 0.1729, 0.3387, 0.6195], ["Ga", 0.334, 0.6679, 0.6204], ["Ga", 0.3365, 0.1713, 0.6196], ["Ga", 0.5068, 0.5046, 0.6194], ["Ga", 0.6682, 0.8362, 0.6157], ["Ga", 0.4984, 0.9979, 0.6205], ["Ga", 0.6698, 0.3347, 0.6181], ["Ga", 0.8357, 0.6686, 0.6164], ["Ga", 0.8334, 0.1705, 0.6171], ["N", 0.1662, 0.6676, 0.6056], ["N", 0.3321, 0.9997, 0.607], ["N", 0.1705, 0.1709, 0.6055], ["N", 0.3399, 0.5052, 0.6057], ["N", 0.4991, 0.834, 0.6047], ["N", 0.5036, 0.3367, 0.6046], ["N", 0.6699, 0.67, 0.6039], ["N", 0.8374, 0.0053, 0.6048], ["N", 0.6623, 0.1648, 0.6045], ["N", 0.8354, 0.5013, 0.6041], ["N", 0.0029, 0.8437, 0.6067], ["N", 0.0036, 0.338, 0.6057], ["Ga", 0.1665, 0.6667, 0.5626], ["Ga", 0.3333, 0.9999, 0.563], ["Ga", 0.1668, 0.1668, 0.5626], ["Ga", 0.3345, 0.501, 0.5626], ["Ga", 0.499, 0.8333, 0.562], ["Ga", 0.5003, 0.3338, 0.5621], ["Ga", 0.6665, 0.6663, 0.5613], ["Ga", 0.8352, 0.001, 0.5619], ["Ga", 0.6651, 0.1659, 0.5618], ["Ga", 0.8337, 0.4997, 0.5616], ["Ga", 0.0015, 0.8364, 0.5629], ["Ga", 0.0011, 0.3347, 0.5623], ["N", 0.0, 0.5, 0.548], ["N", 0.1667, 0.8333, 0.548], ["N", 0.0, 0.0, 0.548], ["N", 0.1667, 0.3333, 0.548], ["N", 0.3333, 0.6667, 0.548], ["N", 0.3333, 0.1667, 0.548], ["N", 0.5, 0.5, 0.548], ["N", 0.6667, 0.8333, 0.548], ["N", 0.5, 0.0, 0.548], ["N", 0.6667, 0.3333, 0.548], ["N", 0.8333, 0.6667, 0.548], ["N", 0.8333, 0.1667, 0.548], ["Ga", 0.0, 0.5, 0.5048], ["Ga", 0.1667, 0.8333, 0.5048], ["Ga", 0.0, 0.0, 0.5048], ["Ga", 0.1667, 0.3333, 0.5048], ["Ga", 0.3333, 0.6667, 0.5048], ["Ga", 0.3333, 0.1667, 0.5048], ["Ga", 0.5, 0.5, 0.5048], ["Ga", 0.6667, 0.8333, 0.5048], ["Ga", 0.5, 0.0, 0.5048], ["Ga", 0.6667, 0.3333, 0.5048], ["Ga", 0.8333, 0.6667, 0.5048], ["Ga", 0.8333, 0.1667, 0.5048], ["N", 0.1667, 0.6667, 0.4906], ["N", 0.3333, 1.0, 0.4906], ["N", 0.1667, 0.1667, 0.4906], ["N", 0.3333, 0.5, 0.4906], ["N", 0.5, 0.8333, 0.4906], ["N", 0.5, 0.3333, 0.4906], ["N", 0.6667, 0.6667, 0.4906], ["N", 0.8333, 1.0, 0.4906], ["N", 0.6667, 0.1667, 0.4906], ["N", 0.8333, 0.5, 0.4906], ["N", 0.0, 0.8333, 0.4906], ["N", 1.0, 0.3333, 0.4906], ["Ga", 0.1667, 0.6667, 0.4474], ["Ga", 0.3333, 1.0, 0.4474], ["Ga", 0.1667, 0.1667, 0.4474], ["Ga", 0.3333, 0.5, 0.4474], ["Ga", 0.5, 0.8333, 0.4474], ["Ga", 0.5, 0.3333, 0.4474], ["Ga", 0.6667, 0.6667, 0.4474], ["Ga", 0.8333, 1.0, 0.4474], ["Ga", 0.6667, 0.1667, 0.4474], ["Ga", 0.8333, 0.5, 0.4474], ["Ga", 0.0, 0.8333, 0.4474], ["Ga", 1.0, 0.3333, 0.4474], ["N", 0.0, 0.5, 0.4333], ["N", 0.1667, 0.8333, 0.4333], ["N", 0.0, 0.0, 0.4333], ["N", 0.1667, 0.3333, 0.4333], ["N", 0.3333, 0.6667, 0.4333], ["N", 0.3333, 0.1667, 0.4333], ["N", 0.5, 0.5, 0.4333], ["N", 0.6667, 0.8333, 0.4333], ["N", 0.5, 0.0, 0.4333], ["N", 0.6667, 0.3333, 0.4333], ["N", 0.8333, 0.6667, 0.4333], ["N", 0.8333, 0.1667, 0.4333], ["Ga", 0.0, 0.5, 0.3901], ["Ga", 0.1667, 0.8333, 0.3901], ["Ga", 0.0, 0.0, 0.3901], ["Ga", 0.1667, 0.3333, 0.3901], ["Ga", 0.3333, 0.6667, 0.3901], ["Ga", 0.3333, 0.1667, 0.3901], ["Ga", 0.5, 0.5, 0.3901], ["Ga", 0.6667, 0.8333, 0.3901], ["Ga", 0.5, 0.0, 0.3901], ["Ga", 0.6667, 0.3333, 0.3901], ["Ga", 0.8333, 0.6667, 0.3901], ["Ga", 0.8333, 0.1667, 0.3901], ["N", 0.1667, 0.6667, 0.376], ["N", 0.3333, 1.0, 0.376], ["N", 0.1667, 0.1667, 0.376], ["N", 0.3333, 0.5, 0.376], ["N", 0.5, 0.8333, 0.376], ["N", 0.5, 0.3333, 0.376], ["N", 0.6667, 0.6667, 0.376], ["N", 0.8333, 1.0, 0.376], ["N", 0.6667, 0.1667, 0.376], ["N", 0.8333, 0.5, 0.376], ["N", 0.0, 0.8333, 0.376], ["N", 1.0, 0.3333, 0.376], ["H", 0.3333, 1.0, 0.3534], ["H", 0.1667, 0.1667, 0.3534], ["H", 0.3333, 0.5, 0.3534], ["H", 0.5, 0.8333, 0.3534], ["H", 0.6667, 0.6667, 0.3534], ["H", 0.6667, 0.1667, 0.3534], ["H", 0.8333, 0.5, 0.3534], ["H", 0.0, 0.8333, 0.3534], ["H", 1.0, 0.3333, 0.3534], ["Ga", 0.9984, 0.496, 0.9985], ["Ga", 0.1623, 0.8292, 0.001], ["Ga", 0.9997, 0.9978, 0.0004], ["Ga", 0.1621, 0.331, 0.0003], ["Ga", 0.332, 0.6654, 0.9992], ["Ga", 0.3313, 0.1632, 0.0021], ["Ga", 0.4945, 0.4946, 0.9993], ["Ga", 0.6634, 0.8307, 0.0002], ["Ga", 0.4992, 0.9978, 0.0017], ["Ga", 0.6628, 0.3289, 0.0003], ["Ga", 0.8329, 0.6653, 0.9993], ["Ga", 0.83, 0.1651, 0.0], ["N", 0.1638, 0.6627, 0.0136], ["N", 0.3307, 0.9956, 0.0146], ["N", 0.1643, 0.1655, 0.0148], ["N", 0.3299, 0.4991, 0.0138], ["N", 0.4969, 0.8303, 0.0149], ["N", 0.4987, 0.3314, 0.0148], ["N", 0.6636, 0.6625, 0.0128], ["N", 0.8315, 0.9985, 0.0133], ["N", 0.665, 0.1638, 0.015], ["N", 0.8322, 0.4971, 0.0128], ["N", 0.9979, 0.8305, 0.0152], ["N", 0.9966, 0.3309, 0.0141], ["Ga", 0.1664, 0.6658, 0.0569], ["Ga", 0.3329, 0.9993, 0.0576], ["Ga", 0.1661, 0.1667, 0.0575], ["Ga", 0.333, 0.5002, 0.0569], ["Ga", 0.4992, 0.8326, 0.0575], ["Ga", 0.5003, 0.3336, 0.0574], ["Ga", 0.6663, 0.6658, 0.0566], ["Ga", 0.8332, 0.0001, 0.0569], ["Ga", 0.6667, 0.1665, 0.0576], ["Ga", 0.8337, 0.4999, 0.0565], ["Ga", 0.9997, 0.833, 0.0576], ["Ga", 0.9997, 0.3333, 0.0571], ["N", 0.0, 0.5, 0.0715], ["N", 0.1667, 0.8333, 0.0715], ["N", 0.0, 0.0, 0.0715], ["N", 0.1667, 0.3333, 0.0715], ["N", 0.3333, 0.6667, 0.0715], ["N", 0.3333, 0.1667, 0.0715], ["N", 0.5, 0.5, 0.0715], ["N", 0.6667, 0.8333, 0.0715], ["N", 0.5, 0.0, 0.0715], ["N", 0.6667, 0.3333, 0.0715], ["N", 0.8333, 0.6667, 0.0715], ["N", 0.8333, 0.1667, 0.0715], ["Ga", 0.0, 0.5, 0.1147], ["Ga", 0.1667, 0.8333, 0.1147], ["Ga", 0.0, 0.0, 0.1147], ["Ga", 0.1667, 0.3333, 0.1147], ["Ga", 0.3333, 0.6667, 0.1147], ["Ga", 0.3333, 0.1667, 0.1147], ["Ga", 0.5, 0.5, 0.1147], ["Ga", 0.6667, 0.8333, 0.1147], ["Ga", 0.5, 0.0, 0.1147], ["Ga", 0.6667, 0.3333, 0.1147], ["Ga", 0.8333, 0.6667, 0.1147], ["Ga", 0.8333, 0.1667, 0.1147], ["N", 0.1667, 0.6667, 0.1288], ["N", 0.3333, 1.0, 0.1288], ["N", 0.1667, 0.1667, 0.1288], ["N", 0.3333, 0.5, 0.1288], ["N", 0.5, 0.8333, 0.1288], ["N", 0.5, 0.3333, 0.1288], ["N", 0.6667, 0.6667, 0.1288], ["N", 0.8333, 1.0, 0.1288], ["N", 0.6667, 0.1667, 0.1288], ["N", 0.8333, 0.5, 0.1288], ["N", 0.0, 0.8333, 0.1288], ["N", 1.0, 0.3333, 0.1288], ["Ga", 0.1667, 0.6667, 0.172], ["Ga", 0.3333, 1.0, 0.172], ["Ga", 0.1667, 0.1667, 0.172], ["Ga", 0.3333, 0.5, 0.172], ["Ga", 0.5, 0.8333, 0.172], ["Ga", 0.5, 0.3333, 0.172], ["Ga", 0.6667, 0.6667, 0.172], ["Ga", 0.8333, 1.0, 0.172], ["Ga", 0.6667, 0.1667, 0.172], ["Ga", 0.8333, 0.5, 0.172], ["Ga", 0.0, 0.8333, 0.172], ["Ga", 1.0, 0.3333, 0.172], ["N", 0.0, 0.5, 0.1862], ["N", 0.1667, 0.8333, 0.1862], ["N", 0.0, 0.0, 0.1862], ["N", 0.1667, 0.3333, 0.1862], ["N", 0.3333, 0.6667, 0.1862], ["N", 0.3333, 0.1667, 0.1862], ["N", 0.5, 0.5, 0.1862], ["N", 0.6667, 0.8333, 0.1862], ["N", 0.5, 0.0, 0.1862], ["N", 0.6667, 0.3333, 0.1862], ["N", 0.8333, 0.6667, 0.1862], ["N", 0.8333, 0.1667, 0.1862], ["Ga", 0.0, 0.5, 0.2294], ["Ga", 0.1667, 0.8333, 0.2294], ["Ga", 0.0, 0.0, 0.2294], ["Ga", 0.1667, 0.3333, 0.2294], ["Ga", 0.3333, 0.6667, 0.2294], ["Ga", 0.3333, 0.1667, 0.2294], ["Ga", 0.5, 0.5, 0.2294], ["Ga", 0.6667, 0.8333, 0.2294], ["Ga", 0.5, 0.0, 0.2294], ["Ga", 0.6667, 0.3333, 0.2294], ["Ga", 0.8333, 0.6667, 0.2294], ["Ga", 0.8333, 0.1667, 0.2294], ["N", 0.1667, 0.6667, 0.2435], ["N", 0.3333, 1.0, 0.2435], ["N", 0.1667, 0.1667, 0.2435], ["N", 0.3333, 0.5, 0.2435], ["N", 0.5, 0.8333, 0.2435], ["N", 0.5, 0.3333, 0.2435], ["N", 0.6667, 0.6667, 0.2435], ["N", 0.8333, 1.0, 0.2435], ["N", 0.6667, 0.1667, 0.2435], ["N", 0.8333, 0.5, 0.2435], ["N", 0.0, 0.8333, 0.2435], ["N", 1.0, 0.3333, 0.2435], ["H", 0.3333, 1.0, 0.266], ["H", 0.1667, 0.1667, 0.266], ["H", 0.3333, 0.5, 0.266], ["H", 0.5, 0.8333, 0.266], ["H", 0.6667, 0.6667, 0.266], ["H", 0.6667, 0.1667, 0.266], ["H", 0.8333, 0.5, 0.266], ["H", 0.0, 0.8333, 0.266], ["H", 1.0, 0.3333, 0.266], ["O", 0.609, 0.5041, 0.8742], ["Ti", 0.65, 0.1804, 0.9344], ["O", 0.4515, 0.4521, 0.9601], ["O", 0.493, 0.9649, 0.6616], ["Ti", 0.3045, 0.3035, 0.945], ["O", 0.81, 0.2984, 0.9126], ["O", 0.8247, 0.1875, 0.9593], ["Ti", 0.9906, 0.8035, 0.8035], ["O", 0.5679, 0.4448, 0.8108], ["O", 0.0115, 0.0719, 0.6624], ["O", 0.7547, 0.7263, 0.8035], ["O", 0.1494, 0.2184, 0.7858], ["Ti", 0.5271, 0.6067, 0.8743], ["O", 0.0232, 0.4907, 0.9574], ["Zr", 0.1606, 0.6525, 0.9296], ["O", 0.8408, 0.9153, 0.7612], ["O", 0.7033, 0.3068, 0.7641], ["Ti", 0.2541, 0.927, 0.7628], ["O", 0.6904, 0.9627, 0.8007], ["O", 0.3252, 0.6766, 0.6603], ["O", 0.2909, 0.1725, 0.833], ["O", 0.3355, 0.8419, 0.917], ["Ti", 0.7093, 0.1513, 0.7922], ["Zr", 0.3117, 0.1475, 0.8822], ["O", 0.1339, 0.5388, 0.8378], ["O", 0.6834, 0.1749, 0.7045], ["O", 0.469, 0.137, 0.9159], ["Ti", 0.9548, 0.9238, 0.7325], ["O", 0.566, 0.6081, 0.7112], ["O", 0.5287, 0.3034, 0.7136], ["O", 0.6133, 0.194, 0.818], ["Ti", 0.9574, 0.3108, 0.9323], ["O", 0.2321, 0.7476, 0.7682], ["O", 0.0466, 0.7205, 0.9064], ["O", 0.5142, 0.7342, 0.9017], ["O", 0.9305, 0.6211, 0.7897], ["Zr", 0.3361, 0.8004, 0.691], ["O", 0.9841, 0.1826, 0.9103], ["O", 0.9965, 0.4723, 0.7616], ["O", 0.9748, 0.2918, 0.6993], ["O", 0.367, 0.201, 0.6596], ["Ti", 0.0696, 0.8505, 0.8768], ["O", 0.2473, 0.9414, 0.8629], ["O", 0.3351, 0.6879, 0.9581], ["O", 0.884, 0.2672, 0.8022], ["O", 0.6789, 0.8404, 0.6565], ["O", 0.7748, 0.9111, 0.7091], ["Ti", 0.1507, 0.611, 0.7428], ["Ti", 0.9398, 0.0335, 0.8883], ["O", 0.19, 0.3508, 0.6594], ["Ti", 0.096, 0.2278, 0.6872], ["O", 0.4908, 0.196, 0.8616], ["O", 0.0598, 0.8792, 0.7581], ["Ti", 0.6006, 0.5696, 0.7821], ["Ti", 0.8387, 0.325, 0.6859], ["O", 0.6121, 0.7525, 0.8481], ["O", 0.9667, 0.9709, 0.8154], ["O", 0.3005, 0.6159, 0.7244], ["Zr", 0.651, 0.8801, 0.7498], ["Zr", 0.3932, 0.0373, 0.8265], ["O", 0.5571, 0.5151, 0.6592], ["Ti", 0.5221, 0.3399, 0.6755], ["Ti", 0.4065, 0.5294, 0.7311], ["O", 0.9132, 0.8659, 0.9032], ["Ti", 0.5056, 0.8347, 0.9375], ["O", 0.3507, 0.5075, 0.8616], ["Ti", 0.124, 0.1548, 0.8238], ["Ti", 0.1665, 0.442, 0.8652], ["O", 0.3168, 0.151, 0.9614], ["Ti", 0.8226, 0.4804, 0.7518], ["Zr", 0.6754, 0.001, 0.6826], ["O", 0.6305, 0.83, 0.9605], ["O", 0.5285, 0.6844, 0.7653], ["O", 0.0845, 0.1074, 0.7242], ["O", 0.4077, 0.4238, 0.7627], ["O", 0.1252, 0.6987, 0.7115], ["O", 0.8548, 0.4804, 0.7113], ["O", 0.8441, 0.6695, 0.6572], ["O", 0.4971, 0.9973, 0.9603], ["O", 0.8342, 0.444, 0.8408], ["Ti", 0.2445, 0.2405, 0.7513], ["O", 0.5258, 0.8617, 0.7115], ["O", 0.6257, 0.0009, 0.9125], ["Zr", 0.9716, 0.4743, 0.8112], ["O", 0.8608, 0.6856, 0.9592], ["O", 0.1524, 0.3136, 0.9593], ["O", 0.6726, 0.3332, 0.6592], ["O", 0.0899, 0.2708, 0.8476], ["O", 0.8005, 0.9952, 0.8603], ["O", 0.2681, 0.3548, 0.7161], ["Zr", 0.6354, 0.3801, 0.8439], ["Zr", 0.7201, 0.7191, 0.6838], ["O", 0.0885, 0.0485, 0.868], ["O", 0.8042, 0.1732, 0.6569], ["O", 0.1589, 0.8252, 0.9594], ["O", 0.9055, 0.7656, 0.7066], ["O", 0.0032, 0.9742, 0.9606], ["O", 0.7125, 0.5606, 0.7551], ["O", 0.4311, 0.0287, 0.7812], ["O", 0.1877, 0.9083, 0.8047], ["O", 0.9785, 0.7628, 0.8432], ["O", 0.4707, 0.9272, 0.8449], ["Ti", 0.3305, 0.9919, 0.9364], ["O", 0.355, 0.9595, 0.7247], ["Zr", 0.5904, 0.9087, 0.8727], ["Zr", 0.524, 0.1464, 0.7375], ["Ti", 0.9896, 0.8326, 0.9398], ["O", 0.1427, 0.7979, 0.6617], ["O", 0.6512, 0.0604, 0.7542], ["O", 0.9664, 0.502, 0.6609], ["O", 0.1205, 0.4811, 0.9035], ["Ti", 0.7709, 0.8821, 0.8209], ["O", 0.6479, 0.2963, 0.9605], ["Ti", 0.9847, 0.6647, 0.6818], ["O", 0.3127, 0.3017, 0.9051], ["O", 0.1907, 0.9939, 0.9143], ["O", 0.3249, 0.1381, 0.7533]]}, "definitions": "The barrier for holes is the channel's valence edge less the insulator's, and that for electrons is the insulator's conduction edge less the channel's. By our own rule, the glass's valence edge passes over one filled level for every 20 anions, which in oxides usually puts it 0.2 to 0.7 eV under the highest, and with nitrogen can put it further. Its conduction edge passes over up to as many empty levels that are spread over fewer than ten atoms.", "run_times": ["r²SCAN and HSE06 on the channel's crystal (4 atoms): 11 s on 16 vCPUs (Intel Xeon).", "melt, quench and vibrations of the glass with PET-MAD, 6 runs (102 atoms): 931 to 2,815 s each on 4 vCPUs (AMD EPYC, Intel Xeon).", "r²SCAN relaxation of the glass in the DFT code, 6 runs (102 atoms): 165 to 732 s each on 16 vCPUs (AMD EPYC, Intel Xeon).", "levels of the glass in the DFT code, once with HSE06 and twice with dielectric-dependent PBE0, 6 runs (102 atoms): 257 to 531 s each on 16 vCPUs (AMD EPYC, Intel Xeon).", "melt and quench of the insulator on the channel with PET-MAD, 10 runs (285 atoms): 976 to 1,726 s each on 16 vCPUs (AMD EPYC, Intel Xeon).", "r²SCAN relaxation of the stack in the DFT code, 10 runs (375 atoms): 345 to 921 s each on 16 vCPUs (AMD EPYC, Intel Xeon)."]}